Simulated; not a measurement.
{"property": "core-level binding energies and their shifts (XPS)", "surface": "Si₀.₅Ge₀.₅(100)-(2×1), with one H on each dimer atom", "species": "What this step leaves on the surface.", "step": "Ligand exchange on a hydrogen-ended face, on Si₀.₅Ge₀.₅(100)-(2×1), with one H on each dimer atom: Ti(OiPr)₄ binds at Si–H and loses OiPr as iPrOH", "equation": "Si–H* + Ti(OiPr)₄ → Si–Ti(OiPr)₃* + iPrOH", "notation": "A star marks what is bound to the surface. OiPr is isopropoxo.", "molecules": ["Ti(OiPr)₄, tetraisopropoxotitanium (TTIP)", "iPrOH, isopropanol"], "structure_from": "r²SCAN+rVV10 in our DFT code relaxed it, after a search with a learned potential. In that functional the step's energy is +0.44 eV, where a negative one is downhill. That doesn't show that the step occurs, and the product may have lower forms.", "series": ["Core levels after a step on several surfaces: Ti(OiPr)₄ binds at X–H and loses OiPr as iPrOH, changing the surface", "Core levels after a step on Si₀.₅Ge₀.₅(100)-(2×1), with one H on each dimer atom: TiL₄ binds at Si–H and loses L as HL, changing the ligand L"], "slab": "The slab was cut from the bulk crystal, with 7 atomic layers and an H-capped back. The lowest 2 layers and their H are held. Here its cell has 28 Si, 28 Ge, 44 H, Ti, 9 C and 3 O in all, on 1.22 nm², which makes 0.82 of the added species per nm². The alloy is one random arrangement, with each layer half Ge and every dimer Si–Ge, whereas Ge gathers at a real face.", "definition": "A binding energy is the energy that takes one electron out of that atom's core shell, with the other electrons relaxed and the nuclei held, as in the main line of an X-ray photoelectron spectrum (XPS). It counts from the clean face's vacuum level, with the substrate's own lines held where they are on the clean face, as spectra are aligned in practice. A measured spectrum counts from the sample's Fermi level, and so lies several eV lower, so it's the distances between the lines here, the substrate's included, that compare with one. A shift is this line less the other, so that a positive one is a higher binding energy. Its initial-state part is the change in the depth of the shell's Kohn–Sham level without a hole, and its final-state part is the rest, which is negative where the hole is better screened. Satellites, multiplets and vibrations are left out.", "method": "Plane-wave PAW DFT in VASP 6.6.1, in r²SCAN, HSE06 and PBEsol, all on that one structure, with a cutoff of 450 eV, real-space projectors, Gaussian smearing of 0.05 eV, a shifted 2×2 mesh, and the Coulomb kernel cut off across the vacuum. The PAW files are Si_GW, Ge_d, H, Ti_sv, C and O. Each energy is the difference of two self-consistent total energies, with and without the hole (ΔSCF). The hole is spherical and has no spin, and the rest of the core is frozen. The runs have no spin. The electron leaves the slab. Our own classical correction turns the thin slab, with a hole in every cell, into a thick solid with one hole. It treats the hole as a charge in a layered dielectric (after Komsa and Pasquarello, Phys. Rev. Lett. 110, 095505, 2013), whose permittivity is the slab's own answer to a field in r²SCAN. With a hole the bands' fillings are held, with few or no empty bands, so VASP's warnings of too few bands and of their order are expected. The energy is minimised until a step gains under 3 meV, or for at most 16 steps (twice, if those still gain over 30), in PBEsol from the ground state's orbitals, and then in each other functional from the last one's. That aims at the state which grows out of the ground state, though where the hole pulls an empty level down, electrons can drift into it. Ge's 3d shell is in the valence, so a hole in its 3p shell stands in for one in 3d. HSE06 took one point of that mesh, plus r²SCAN's change from there to the whole mesh. Charges are Bader's, from critic2, and count the hole's own. They're only a rough guide to a shift, since a hole makes its atom's basin swell, and the border between two atoms of one element moves easily. So a species' gain of Bader electrons overstates what the hole draws from the slab, most of all where its atom is bonded to the surface. A bond here is a distance within about 0.4 Å of the sum of two covalent radii.", "scale": "The calculation gives only differences, so each functional is made to match one measured line of each element, which no shift depends on: Ti 2p3/2 at 453.8 eV from the Fermi level in titanium (as given by the X-Ray Data Booklet), with HSE06 made to match r²SCAN on TiCl4 gas instead; O 1s at 539.9 eV in H2O gas (as given by Ozaki et al., 2016); C 1s at 290.84 eV in CH4 gas (as given by Wang and Chong, 2025); Si 2p3/2 at 107.1 eV in SiH4 gas (our estimate from the 107.3 eV that Ozaki et al., 2016 give for Si 2p, which we take for the doublet's centre); Ge 3d5/2 at 36.85 eV in GeH4 gas (our estimate from the unresolved doublet's 36.9 eV in Perry and Jolly, 1973, on a later calibration). ", "known_errors": "Our lab check was on bare and ended faces of Si, Ge, diamond and SiC, small organic molecules on Si and Ge, and bare III–V faces. r²SCAN missed 31 measured shifts between two lines of one element in one sample by 0.12 eV on average, or 25% of their mean size (HSE06 by 0.12 eV and PBEsol by 0.14 eV), and by 0.6 at most, and had the right sign in 24 of the 25 of 0.2 eV or more. It missed 6 distances between lines of unlike elements by 0.17 eV on average, or 0.06% (HSE06 by 0.16 eV and PBEsol by 0.24 eV), and by 0.3 at most. In a change of those from one species or surface to another it missed by 0.23 eV, or 25% of the changes' mean size. That met our own marks. It had no case like this one, with such a species on this sort of substrate, so these values' errors may be larger. A transition metal's own line in a compound is less sure: r²SCAN missed 6 measured shifts of Ti, Cr, Fe and Co between gases by 0.45 eV on average, or 18% (HSE06 by 0.30 eV). The scale of Ti is set in a metallic crystal, and carries over to other materials less well. On such scales r²SCAN's binding energies of gases were off from measurements by -0.1 to +0.1 eV for Sn, -1.2 to -0.3 eV for Ti, -1.1 to -0.3 eV for Cr, +0.3 to +0.4 eV for Fe and +0.2 to +0.9 eV for Co (at most 0.3%), and no other element was tested. A distance between such a line and another element's has that error too, and shifts between like compounds should be surer. On the molecules by which we chose the PAW files, r²SCAN's shifts differed on average from those of all-electron PySCF, whose whole core relaxes, by 0.09 eV for Ti (3%; 3 molecules; 0.10 eV in the final-state part alone), 0.03 eV for O (2%; 8 molecules; 0.05 eV in the final-state part alone), 0.05 eV for C (1%; 10 molecules; 0.03 eV in the final-state part alone), 0.18 eV for Si (7%; 6 molecules; 0.11 eV in the final-state part alone) and 0.04 eV for Ge (1%; 5 molecules; 0.10 eV in the final-state part alone). In tests on a few insulators and semiconductors, a line moved by 0.03 eV on average and 0.16 at most with the holes twice as far apart, at the same coverage (21 holes, in PBEsol); by 0.03 eV on average and 0.10 at most with a thicker slab (9 holes, in PBEsol); by 0.01 eV on average and 0.08 at most with a finer k-mesh (15 holes, in PBEsol); by 0.03 eV on average and 0.13 at most with a cutoff of 600 eV and exact projectors (9 holes, in r²SCAN). Between our thin slabs of one compound, the distance of the substrate's own lines from each other varies by up to about 0.4 eV (0.7 in SrTiO₃). No shift of a surface species from a free molecule was checked against measurements, and such a one also has the error of the face's vacuum level. The lines are for this coverage, and include the field of the species in the other cells. In three PBEsol tests outside metals, a quarter of the coverage moved a line by 0.14 to 0.37 eV, or 14 to 27% of the species' change to the vacuum level. A line also depends on its structure: bonds 0.02 Å shorter moved one molecule's Hf 4f by 0.22 eV.", "substrate": {"about": "Its own lines are of a hole on one atom near the clean slab's middle, which is only 4 Å under its outermost atoms, moved by their initial-state shifts to the mean of that element's atoms there.", "binding_energy_eV": {"Si 2p3/2": {"r²SCAN": 103.95, "HSE06": 104.0, "PBEsol": 104.08}, "Ge 3d5/2": {"r²SCAN": 33.63, "HSE06": 33.68, "PBEsol": 33.69}}, "standard_deviation_of_those_atoms'_levels_in_r²SCAN_eV": {"Si": 0.18, "Ge": 0.12}, "electronic_permittivity_in_the_slab's_middle_in_r²SCAN": 12.5, "change_of_the_vacuum_level_from_the_clean_face's_in_r²SCAN_eV": -0.89}, "lines": [{"line": "Ti 2p3/2", "atom": "Ti1", "which_is": "Ti in C9H21O3Ti, bonded to 3 O, and to Si of the surface", "atoms_like_it_with_itself": 1, "bond_lengths_ang": {"O": [1.78, 1.78, 1.78], "surface Si": [2.6]}, "height_over_the_clean_face's_outermost_heavy_atom_ang": 2.6, "doubt": "Its energy was slow to settle, probably as electrons drifted into a level that the hole pulls down. So every functional's value may include some or all of that transfer, and a measured line may be split, or lie higher. ", "binding_energy_eV": {"r²SCAN": 460.99, "HSE06": 460.88, "PBEsol": 460.74}, "shifts": [{"from": "free Ti(OiPr)4's Ti bonded to 4 O", "eV": {"r²SCAN": -1.31, "HSE06": -1.59, "PBEsol": -1.24}, "initial-state_part_in_r²SCAN_eV": 0.73, "final-state_part_in_r²SCAN_eV": -2.04}], "in_r²SCAN": {"bader_charge_without_and_with_the_hole_e": [2.02, 1.69], "species'_gain_of_bader_electrons_with_the_hole": 0.65, "correction_for_the_hole's_images_already_included_eV": 2.83}}, {"line": "O 1s", "atom": "O2", "which_is": "O in C9H21O3Ti, bonded to C and Ti", "atoms_like_it_with_itself": 3, "bond_lengths_ang": {"C": [1.42], "Ti": [1.78]}, "height_over_the_clean_face's_outermost_heavy_atom_ang": 2.9, "binding_energy_eV": {"r²SCAN": 536.08, "HSE06": 536.03, "PBEsol": 536.19}, "shifts": [{"from": "free Ti(OiPr)4's O bonded to C and Ti", "eV": {"r²SCAN": -0.25, "HSE06": -0.3, "PBEsol": -0.24}, "initial-state_part_in_r²SCAN_eV": 1.23, "final-state_part_in_r²SCAN_eV": -1.48}], "in_r²SCAN": {"bader_charge_without_and_with_the_hole_e": [-1.15, -0.7], "species'_gain_of_bader_electrons_with_the_hole": 0.3, "range_of_the_like_atoms'_initial-state_shifts_from_this_one_eV": [-0.07, 0.02], "correction_for_the_hole's_images_already_included_eV": 2.99}}, {"line": "C 1s", "atom": "C3", "which_is": "C in C9H21O3Ti, bonded to H, O and 2 C", "atoms_like_it_with_itself": 3, "bond_lengths_ang": {"H": [1.1], "O": [1.42], "C": [1.52, 1.52]}, "height_over_the_clean_face's_outermost_heavy_atom_ang": 3.4, "binding_energy_eV": {"r²SCAN": 291.35, "HSE06": 291.39, "PBEsol": 291.36}, "shifts": [{"from": "free Ti(OiPr)4's C bonded to H, O and 2 C", "eV": {"r²SCAN": -0.4, "HSE06": -0.44, "PBEsol": -0.42}, "initial-state_part_in_r²SCAN_eV": 0.84, "final-state_part_in_r²SCAN_eV": -1.24}], "in_r²SCAN": {"bader_charge_without_and_with_the_hole_e": [0.53, -0.54], "species'_gain_of_bader_electrons_with_the_hole": 0.2, "range_of_the_like_atoms'_initial-state_shifts_from_this_one_eV": [-0.06, 0.15], "correction_for_the_hole's_images_already_included_eV": 3.12}}, {"line": "C 1s", "atom": "C4", "which_is": "C in C9H21O3Ti, bonded to 3 H and C", "atoms_like_it_with_itself": 6, "bond_lengths_ang": {"H": [1.09, 1.09, 1.09], "C": [1.52]}, "height_over_the_clean_face's_outermost_heavy_atom_ang": 4.1, "binding_energy_eV": {"r²SCAN": 289.85, "HSE06": 289.85, "PBEsol": 289.85}, "shifts": [{"from": "free Ti(OiPr)4's C bonded to 3 H and C", "eV": {"r²SCAN": -0.3, "HSE06": -0.32, "PBEsol": -0.32}, "initial-state_part_in_r²SCAN_eV": 0.77, "final-state_part_in_r²SCAN_eV": -1.07}], "in_r²SCAN": {"bader_charge_without_and_with_the_hole_e": [0.04, -1.11], "species'_gain_of_bader_electrons_with_the_hole": 0.17, "range_of_the_like_atoms'_initial-state_shifts_from_this_one_eV": [-0.08, 0.07], "correction_for_the_hole's_images_already_included_eV": 3.21}}, {"line": "Si 2p3/2", "atom": "Si5", "which_is": "surface Si bonded to 3 Ge, and to Ti of the species", "atoms_like_it_with_itself": 1, "bond_lengths_ang": {"Ge": [2.4, 2.41, 2.46], "species Ti": [2.6]}, "height_over_the_clean_face's_outermost_heavy_atom_ang": 0.1, "binding_energy_eV": {"r²SCAN": 103.59, "HSE06": 103.68, "PBEsol": 103.76}, "shifts": [{"from": "the substrate's own line", "eV": {"r²SCAN": -0.36, "HSE06": -0.32, "PBEsol": -0.32}, "initial-state_part_in_r²SCAN_eV": -0.36, "final-state_part_in_r²SCAN_eV": 0.0}], "in_r²SCAN": {"bader_charge_without_and_with_the_hole_e": [0.07, -0.71], "correction_for_the_hole's_images_already_included_eV": 2.6}}], "agreement_of_the_functionals": {"shifts_whose_sign_they_agree_on": 5, "shifts_whose_sign_they_disagree_on": 0, "their_mean_span": "0.10 eV, or 20% of the shifts' mean size"}, "clean_face's_top_atoms'_binding_energies_in_r²SCAN_eV": ["Si bonded to H and 3 Ge, 0.0 Å deep: 104.17", "Si bonded to H, Si and 2 Ge, 0.1 Å deep: 104.14", "Si bonded to H, 2 Si and Ge, 0.1 Å deep: 104.13", "Si bonded to Si and 3 Ge, 1.3 Å deep: 103.95"], "structure": {"about": "In Å, with z along the outward normal. The atoms with lines are numbered, and the rest of the species and the slab's nearest atoms follow.", "cell_ang": [[11.067, 0.0, 0.0], [0.0, 11.067, 0.0], [0.0, 0.0, 25.0]], "atoms": ["Ti1 0.00 0.00 0.00", "O2 0.10 1.74 0.35", "C3 -0.46 2.95 0.84", "C4 3.11 -2.06 1.49", "Si5 -0.63 0.17 -2.51", "C -3.51 -1.43 1.66", "C -2.00 -1.58 1.82", "C -1.53 -3.02 1.70", "O -1.35 -0.78 0.85", "H -3.79 -0.38 1.73", "H -3.82 -1.80 0.68", "H -4.03 -1.99 2.43", "H -1.71 -1.19 2.81", "H -1.81 -3.41 0.72", "H -0.45 -3.07 1.80", "H -1.99 -3.64 2.47", "C 2.94 -0.97 0.45", "C 3.48 0.37 0.93", "O 1.56 -0.84 0.13", "H 4.17 -2.23 1.69", "H 2.61 -1.78 2.42", "H 2.67 -3.00 1.13", "H 3.45 -1.26 -0.47", "H 2.98 0.68 1.84", "H 3.34 1.14 0.17", "H 4.55 0.28 1.13", "C 0.64 3.79 1.45", "C -1.59 2.64 1.81", "H 0.24 4.76 1.77", "H 1.43 3.97 0.72", "H 1.07 3.29 2.32", "H -0.88 3.47 -0.03", "H -2.06 3.57 2.14", "H -2.34 2.01 1.34", "H -1.20 2.12 2.69", "H 2.56 2.73 -1.20", "H -2.99 -2.90 -1.19", "H 0.08 5.21 -1.32", "H -8.38 -3.39 -1.20", "Ge 1.14 1.13 -3.82", "Ge -1.52 -1.59 -3.89", "Ge -2.36 1.91 -2.64", "H -5.42 -0.36 -1.25", "H -2.84 2.32 -1.23", "Si 0.40 4.75 -2.71", "Ge -7.92 -3.69 -2.63", "Si -5.10 -0.78 -2.65", "Ge -3.39 -2.54 -2.63", "Ge -6.96 -1.77 -3.80", "Ge 2.15 3.03 -2.65"]}, "run_times": ["the ground state of a slab in VASP, in PBEsol and then r²SCAN, with its answer to a field (113 atoms): 1,175 s on 16 vCPUs (AMD EPYC).", "the ground state of a slab in VASP, in PBEsol and then r²SCAN and then HSE06 (113 atoms): 1,486 s on 16 vCPUs (AMD EPYC).", "a core hole of a slab in VASP, in PBEsol and then r²SCAN, 5 runs (113 atoms): 461 to 961 s each on 16 vCPUs (AMD EPYC, Intel Xeon).", "a core hole of a slab in VASP, in PBEsol and then r²SCAN and then HSE06, 5 runs (113 atoms): 1,451 to 2,247 s each on 16 vCPUs (AMD EPYC, Intel Xeon)."]}